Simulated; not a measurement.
{"formula": "Rb(H2SeO3)(HSeO3)", "space_group": "P2_12_12_1", "property": "relaxed structure and ground state", "method": {"name": "rev-vdW-DF2", "program": "VASP 6.6.1", "in_general": "The crystal is relaxed with density functional theory in VASP, a plane-wave PAW code, using rev-vdW-DF2, a nonlocal van der Waals functional, with spin. DFT starts from a learned potential's guess (PET-MAD or PET-OMat) where that lies near the starting structure, and from the starting structure too where the guess goes far. A few collinear magnetic orders are tried wherever a moment survives, and the relaxation keeps the starting symmetry unless such an order lowers it. All this is at 0 K, for perfectly ordered crystals, without zero-point energy, spin–orbit coupling or a Hubbard U. VASP gives the energies, forces and stresses, and our own optimiser moves the atoms and the cell, with the stress corrected for the finite cutoff."}, "structure": {"cell": {"a": 5.918, "b": 6.229, "c": 17.784}, "sites": [["Rb", "4a", 0.0169, 0.0237, 0.3323], ["H", "4a", 0.0338, 0.2561, 0.7155], ["H", "4a", 0.1436, 0.0432, 0.1389], ["H", "4a", 0.2276, 0.7073, 0.5174], ["Se", "4a", 0.0207, 0.9124, 0.9948], ["Se", "4a", 0.0378, 0.446, 0.8566], ["O", "4a", 0.0367, 0.4457, 0.4114], ["O", "4a", 0.0483, 0.7268, 0.8343], ["O", "4a", 0.1786, 0.3262, 0.7865], ["O", "4a", 0.206, 0.5655, 0.5468], ["O", "4a", 0.2429, 0.8983, 0.6788], ["O", "4a", 0.2506, 0.0683, 0.9788]], "relaxed_in": "rev-vdW-DF2", "starting_structure": "a measured one from the Crystallography Open Database", "before_relaxation": {"space_group": "P2_12_12_1", "cell": {"a": 5.899, "b": 6.243, "c": 17.909}, "sites": [["Rb", "4a", 0.0121, 0.0163, 0.3322], ["H", "4a", 0.0215, 0.252, 0.7205], ["H", "4a", 0.1486, 0.0346, 0.1354], ["H", "4a", 0.232, 0.7093, 0.5114], ["Se", "4a", 0.0191, 0.9187, 0.9914], ["Se", "4a", 0.0337, 0.4536, 0.855], ["O", "4a", 0.027, 0.4393, 0.4147], ["O", "4a", 0.0588, 0.7203, 0.8285], ["O", "4a", 0.1729, 0.3248, 0.7889], ["O", "4a", 0.2067, 0.5674, 0.5417], ["O", "4a", 0.2417, 0.9059, 0.6752], ["O", "4a", 0.2425, 0.0708, 0.9733]]}}, "values": {"volume_Å3_per_atom": 13.66, "density_g_per_cm3": 3.47, "formation_energy_eV_per_atom": -1.099, "band_gap_eV": 4.05, "least_direct_gap_eV": 4.07, "magnetic_order": "none"}, "measured": ["Measured at an unlisted temperature: a = 5.899 Å, b = 6.243 Å and c = 17.909 Å (Kristallografiya 22, 69, 1977; COD 1530500). The relaxed volume is 0.6% smaller. In the measured cell, the relaxed fractional coordinates put every atom within 0.13 Å of its measured place. One Se atom's 3 nearest O in the measured crystal lie at a mean of 1.71 Å, and in the relaxed one the same atoms lie at a mean of 1.76 Å. Either the calculation or the measurement may be at fault, since published coordinates are often much less sure than the cell."], "notes_on_the_results": {"notes": ["Relaxed Rb(H₂SeO₃)(HSeO₃): space group P2_12_12_1, 48 atoms in the primitive cell, 13.66 Å³ per atom, 3.47 g/cm³", "Neighbours: Rb has 8 O at 2.88 to 3.12 Å [1 more O at 3.69 Å]. H1, H2 and H3 have 1 O at 1.03 to 1.04 Å, and face 1 O at 1.52 to 1.59 Å (O–H···O 172 to 175°). Se1 and Se2 have 3 O at 1.68 to 1.80 Å [SeO₃ trigonal pyramid]. O1 and O6 have 1 H at 1.52 to 1.56 Å on another atom, 1 Se at 1.70 to 1.72 Å and 1 Rb at 2.98 to 3.00 Å. O2 and O4 have 1 H at 1.03 Å, 1 Se at 1.79 to 1.80 Å and 1 Rb at 2.88 to 3.01 Å. O3 has 1 H at 1.59 Å on another atom, 1 Se at 1.68 Å and 2 Rb at 2.94 and 3.06 Å. O5 has 1 H at 1.04 Å, 1 Se at 1.80 Å and 2 Rb at 3.10 and 3.12 Å.", "Formation energy: −1.099 eV per atom, from bcc Rb (space group Im-3m), H₂ molecules, trigonal Se (space group P3_121) and O₂ molecules.", "Magnetism: no moments survive from a start with parallel spins.", "Band gap (rev-vdW-DF2): 4.05 eV, indirect, from the zone-boundary point k = (0, 0.5, 0) to Γ. The least direct gap is 4.07 eV, at the zone-boundary point k = (0, 0.5, 0). Here k is in the reciprocal axes of the conventional cell."]}, "run_times": {"this_calculation": ["The learned potential PET-MAD, first guess at the structure, which DFT may not use (48 atoms): 28 s on 4 vCPUs (AMD EPYC).", "VASP, rev-vdW-DF2 single point, 2 runs (48 atoms): 2.4 min (9 k-points, spin-polarised, light settings) and 6.0 min (32 k-points) on 32 vCPUs (Intel Xeon).", "The learned potential PET-OMat, finite-difference Hessian to precondition DFT's relaxation (48 atoms): 15 s on 4 vCPUs (Intel Xeon).", "VASP, rev-vdW-DF2 relaxation (48 atoms, 9 k-points, 5 steps): 7.7 min on 32 vCPUs (Intel Xeon).", "VASP, rev-vdW-DF2 single point with band energies (48 atoms, 18 k-points, bands at 72 k-points): 16 min on 32 vCPUs (AMD EPYC).", "Together these used 17 vCPU-hours."]}}